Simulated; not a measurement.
{"formula": "MnAlIrO6", "space_group": "P-31c", "property": "magnetic ground state among collinear orders", "method": {"name": "r²SCAN+U (U = 1.7 eV on Mn)", "program": "dft", "known_error": "On oxides and halides with a U in our tests, it told rightly whether a magnet has a net moment or is an antiferromagnet in 158 of 184, missed measured ordered moments by 0.3 μB on average, and gave an order to 10 of 11 that really have none. Its competing phases and elements may have used any of our builds. Put on one zero, their energies agreed within 0.13 meV per atom in nine of ten, but about one magnetic run in fifty ended in another state."}, "notes": ["The moments are spins alone, and a site's is that within a sphere whose radius is about 0.4 of its atom's shortest bond. That holds only a third to three quarters of a 4d or 5d ion's spin.", "The values with spin–orbit coupling rest on a further run, with no atom moved and the spins started along c. All the others leave it out.", "The polarisation is averaged over about 0.1 eV.", "The magnetic orders were compared without spin–orbit coupling, which is strong on Ir, and can change which is lowest."], "caution": "Some of these results are doubtful; see the notes after them.", "structure": {"cell": {"a": 4.855, "c": 8.414}, "sites": [["Mn", "2b", 0, 0, 0], ["Al", "2c", "1/3", "2/3", 0.25], ["Ir", "2d", "2/3", "1/3", 0.25], ["O", "12i", 0.0103, 0.3425, 0.1271]], "relaxed_in": "r²SCAN+U (U = 1.7 eV on Mn)", "starting_structure": "a calculated one from the Alexandria database"}, "values": {"magnetic_order": "ferrimagnetic", "kind_of_order_is_decided_in_this_method": true, "net_moment_μB_per_formula_unit": 1.0, "magnetisation_T": 0.14, "site_moments_μB": {"Mn": 2.95, "Ir": -0.82, "O": -0.18}, "spin_polarisation_at_fermi_level_percent": 97, "whole_band_gap_of_the_insulating_spin_eV": 2.16, "with_spin_orbit": {"sizes_of_spin_moments_μB": {"Mn": 2.92, "Ir": 0.72, "O": 0.16}, "net_spin_moment_μB_per_formula_unit": 1.24}, "without_it_on_the_same_k_points": {"sizes_of_spin_moments_μB": {"Mn": 2.95, "Ir": 0.82, "O": 0.18}, "net_spin_moment_μB_per_formula_unit": 1.0}, "list_of_orders": [{"order": "parallel spins on Mn with Ir opposed", "energy_meV_per_magnetic_atom": 0}, {"order": "spins opposed in none of the Mn–Mn pairs at 4.21 Å and 2/3 at 4.86 Å", "energy_meV_per_magnetic_atom": 32}, {"order": "spins opposed in none of the Mn–Mn pairs at 4.21 Å and 1/3 at 4.86 Å", "energy_meV_per_magnetic_atom": 37}, {"order": "spins opposed in all of the Mn–Mn pairs at 4.21 Å and none at 4.86 Å", "energy_meV_per_magnetic_atom": 39}]}, "ground_state": {"method": "r²SCAN+U", "program": "dft", "energy_above_hull_meV_per_atom": 121}, "notes_on_the_results": {"notes": ["By their coarse meshes of k-points, the list's energies can be several meV off.", "Spins are opposed in all of the Ir–Mn pairs at 3.50 Å and in none of the Mn–Mn pairs at 4.21 Å.", "This is the lowest state found from 15 collinear starts. The list's distances and energies, per Mn or Ir atom, are from rougher runs with fewer k-points, on the structure relaxed from parallel spins. With the two compared states relaxed and with the full k-points, the best other state whose large spins aren't parallel lies 15.5 meV per Mn or Ir atom higher. The list leaves out further states, from +52 up.", "The best other state, which lay at +32 meV per Mn or Ir atom in the rougher runs, has relaxed into a structure that differs from the ground state's by a strain of up to 5.1% and shifts of up to 0.12 Å. A start with parallel spins that is relaxed from there reaches no clearly lower form.", "The electrons with a U may settle in several states, and this is the lowest that a search found in this cell.", "It is a half-metal, with its gap in the minority spin.", "The crystal comes out as a metal with its U, which suits insulators: a U favours moments, and an order of charges or orbitals that would open a gap can be missed."]}}